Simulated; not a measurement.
{"molecule": "AuS", "what": "The cross section and rate for the ionisation of gold monosulfide by electrons, with its polarisability, in the gas", "formula": "AuS", "about": "Each species is calculated as one molecule in vacuum, in its lowest form found. Molecules are chosen to fill series, and some have never been made.", "series": ["The ions of MS, in the gas"], "method": {"structure": "The lowest form found of the neutral, a doublet, from starts that the learned potential OrbMol-v2 proposed. It was relaxed in ωB97X-D3(BJ), in PySCF.", "cross_section": "The binary-encounter-Bethe (BEB) model of Kim and Rudd (Phys. Rev. A 50, 3954), a formula with no fitted constant, on the binding and kinetic energies of Hartree–Fock orbitals from PySCF 2.15.1. Those are in def2-TZVP. The level with the largest share (96%) of the orbital that ωB97X-D3(BJ)'s ion lacks is moved to ωB97M-V's vertical ionisation energy, as is any that lies above that, and the others keep Hartree–Fock's energies, which are often too deep. The rates depend strongly on those levels, so they're rougher than the peak. It's the total over all the ions that a collision gives, but leaves out excitation followed by autoionisation. Orbitals of like energies are listed together. Atoms beyond Ne have that basis uncontracted, and SBKJC core potentials, after Huo and Kim (Chem. Phys. Lett. 319, 576). Ionisation from those cores is left out.", "on_G₀W₀'s_levels": "The same sum, on ωB97X-D3(BJ)'s orbitals in that basis, with their binding energies from PySCF's G₀W₀ (density-fitted, by analytic continuation), and with no level moved. Each estimates a band of the photoelectron spectrum, without spin–orbit coupling, though beyond about 20 eV a real band often breaks up into satellites. Levels that DFT puts deeper than 40 eV only keep DFT's energies, and are marked so. A level's make-up is Löwdin's, in the free atoms' orbitals. Each spin has levels of its own, which only roughly stand for the ion's multiplets.", "dipole_and_polarisability": "ωB97M-V without its VV10 term, in PySCF, with all electrons in x2c-TZVPPall and diffuse functions. The polarisability is the electronic part alone, from the dipole in small static fields."}, "checks_against_measurements": ["On 1 measured peak cross section of a transition metal's compound, BEB on Hartree–Fock's levels is off by 0.30 Å² (2.0%), but that is too few to judge. BEB on G₀W₀'s levels is off by 9.7%.", "The rates, and the cross sections away from the peak, aren't checked.", "On 23 measured first photoelectron bands of transition metals' compounds (mostly closed shells), G₀W₀ is off by a mean of 0.25 eV (2.6%) and at most 0.7 eV, which passes the limit of 5% that was set beforehand. Their deeper levels aren't checked.", "On 16 measured polarisabilities (of hydrides, halides, three metallocenes and OsO4), ωB97M-V is off by a mean of 0.31 Å³ (3.6%), which passes the limit of 6% that was set beforehand, as do its trends. It had no case like this one, so this counts as unchecked."], "vertical_ionisation_energy_eV": {"ωB97M-V": 8.89, "PBE0-D3(BJ)": 8.92, "r²SCAN-D4": 8.97, "B2GP-PLYP-D3(BJ)": 8.95, "CCSD(T)": 8.97}, "Hartree–Fock_orbitals_[binding_eV,kinetic_eV,electrons]": [[8.9, 24.4, 1, "moved to the ionisation energy"], [9.4, 26.0, 1], [9.8, 25.8, 1], [10.1, 29.0, 1], [11.1, 33.0, 1], [13.4, 69.1, 4], [13.8, 66.0, 1], [14.0, 53.7, 1], [14.3, 62.1, 2], [14.6, 54.4, 2], [22.5, 15.3, 1], [25.3, 13.9, 1], [76.0, 67.8, 6], [128.6, 52.2, 2]], "BEB_cross_section_Å²": {"10 eV": 0.178, "12 eV": 0.9, "15 eV": 2.17, "20 eV": 4.42, "30 eV": 7.2, "50 eV": 9.23, "70 eV": 9.53, "100 eV": 9.18, "200 eV": 7.29, "500 eV": 4.32, "1000 eV": 2.63}, "its_peak": {"eV": 68, "Å²": 9.54}, "BEB_rate_coefficient_for_Maxwellian_electrons_m³_per_s": {"kT = 2 eV": {"value": 4.2e-16, "with_the_methods'_highest_and_lowest_ionisation_energies": [4.2e-16, 4.2e-16]}, "kT = 3 eV": {"value": 3e-15, "with_the_methods'_highest_and_lowest_ionisation_energies": [2.9e-15, 3e-15]}, "kT = 5 eV": {"value": 1.7e-14, "with_the_methods'_highest_and_lowest_ionisation_energies": [1.7e-14, 1.7e-14]}, "kT = 10 eV": {"value": 7.6e-14, "with_the_methods'_highest_and_lowest_ionisation_energies": [7.6e-14, 7.6e-14]}}, "on_G₀W₀'s_levels": {"G₀W₀_levels_[binding_eV,kinetic_eV,electrons,make-up]": [[8.8, 27.1, 1, "87% S 3p"], [9.2, 28.6, 1, "85% S 3p"], [10.1, 33.9, 1, "77% S 3p, 22% Au 5d"], [10.2, 30.5, 2, "38% S 3p, 36% Au 6s"], [11.8, 68.1, 4, "100% Au 5d"], [12.3, 62.5, 1, "93% Au 5d"], [12.7, 58.7, 2, "87% Au 5d"], [13.0, 52.0, 2, "70% Au 5d, 24% S 3p"], [13.3, 49.2, 1, "62% Au 5d, 30% S 3p"], [20.5, 14.8, 1, "85% S 3s"], [21.6, 14.2, 1, "88% S 3s"], [67.8, 68.6, 6, "100% Au 5p", "DFT's"], [116.5, 53.7, 2, "99% Au 5s", "DFT's"]], "BEB_cross_section_Å²": {"10 eV": 0.2, "12 eV": 0.965, "15 eV": 2.68, "20 eV": 5.15, "30 eV": 8.22, "50 eV": 10.4, "70 eV": 10.6, "100 eV": 10.2, "200 eV": 8.07, "500 eV": 4.75, "1000 eV": 2.89}, "its_peak": {"eV": 66, "Å²": 10.7}, "BEB_rate_coefficient_for_Maxwellian_electrons_m³_per_s": {"kT = 2 eV": 4.9e-16, "kT = 3 eV": 3.5e-15, "kT = 5 eV": 1.9e-14, "kT = 10 eV": 8.7e-14}, "agreement": "Its first level, at 8.75 eV, is 1% below ωB97M-V's vertical ionisation energy without its spin–orbit shift. Its peak is 12% above that on Hartree–Fock's levels, and its rate at kT = 3 eV is 17% above theirs."}, "in_ωB97M-V": {"dipole_moment_D": 3.15, "mean_polarisability_Å³": 8.18}, "atoms_in_ωB97X-D3(BJ)_Å": "Au 0.000 0.000 0.000; S 0.303 0.741 2.052", "run_times": ["ωB97X-D3(BJ) relaxations of a neutral species, with its vibrations, and its single points in four functionals and with spin–orbit coupling, and its ions at that structure, its Hartree–Fock orbitals and its dipole in small fields, in PySCF (2 atoms): 259 s on 4 vCPUs (AMD EPYC).", "ωB97X-D3(BJ) single points of a neutral and its cation, with the neutral's Hartree–Fock orbitals and G0W0 levels, in PySCF (2 atoms): 26 s on 4 vCPUs (Intel Xeon)."]}